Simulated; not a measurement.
{"formula": "Y6AsO12", "space_group": "R-3", "property": "relaxed structure and formation energy", "method": {"name": "r²SCAN", "program": "dft", "known_error": "On oxides and halides in our tests, it missed measured formation enthalpies by 0.07 eV per atom and volumes by 1% on average. Its competing phases and elements may have used one too. Put on one zero, their energies agreed within 0.13 meV per atom in nine of ten, but about one magnetic run in fifty ended in another state."}, "notes": ["A learned potential took the relaxation's first steps, and DFT finished it. No distortion of lower symmetry was looked for, except any that an order of spins or orbitals brings, so the crystal may be unstable against one.", "The hull is built from a list of measured and predicted phases of these elements, in the same method. Most of those were relaxed by a learned potential and then loosely by DFT, which in a few left the potential's cell as it was.", "In our tests the cohesive energies of 22 transition metals missed by 0.4 eV per atom on average, and a compound carries its elements' errors in proportion.", "The states at the Fermi level are averaged over about 0.1 eV.", "A label such as O1 counts that element's sites, in the structure's order.", "The formation energy is relative to hcp Y (ferromagnetic in r²SCAN, unlike the real metal; the moments lower that metal by about 40 meV per Y atom), black As (not its usual form) and O₂ molecules.", "Our list of phases has no other structure of this formula, so none was compared.", "r²SCAN can give a metal moments that are too large, or that the real one lacks, and can choose the wrong order."], "caution": "Some of these results are doubtful; see the notes after them.", "values": {"formation_energy_eV_per_atom": -3.307, "energy_above_hull_meV_per_atom": 69, "cohesive_energy_eV_per_atom": 6.55, "band_gap_eV": 0.0, "states_at_fermi_level_per_eV_per_atom": 0.46, "unenhanced_sommerfeld_coefficient_mJ_per_K2_per_mol_of_atoms": 1.08, "density_g_per_cm3": 5.34, "volume_Å3_per_atom": 13.09, "magnetic_order": "ferromagnetic", "kind_of_order_is_decided_in_this_method": true, "net_moment_μB_per_formula_unit": 1.0, "dimensions_of_bonding": 3, "is_polar": false, "nearest_neighbours_Å": {"As–O": 1.88, "Y–O": 2.18}, "neighbours": {"Y": "7 O at 2.18 to 2.50 Å", "As": "6 O at 1.88 Å [AsO₆ octahedron, angles 86 to 94°]", "O1": "4 Y at 2.18 to 2.31 Å", "O2": "1 As at 1.88 Å and 3 Y (1 at 2.34, 1 at 2.42 and 1 at 2.50 Å)"}, "shortest_distances_of_other_pairs_Å": {"Y–Y": 3.49}, "lowest_mixture_of_other_formulas": [{"formula": "Y2O3", "space_group": "Ia-3", "share_of_atoms": 0.658, "formation_energy_eV_per_atom": -3.871, "structure_is_from": "the Materials Project"}, {"formula": "YAsO4", "space_group": "I4_1/amd", "share_of_atoms": 0.316, "formation_energy_eV_per_atom": -2.621, "structure_is_from": "the Materials Project"}, {"formula": "O2", "space_group": "C2/m", "share_of_atoms": 0.026, "formation_energy_eV_per_atom": -0.028, "structure_is_from": "the Materials Project"}], "energy_above_that_mixture_meV_per_atom": 69}, "structure": {"cell": {"a": 9.659, "c": 9.238}, "sites": [["Y", "18f", 0.0516, 0.2609, 0.6517], ["As", "3a", 0, 0, 0], ["O", "18f", 0.0375, 0.2261, 0.4033], ["O", "18f", 0.0438, 0.1821, 0.8922]], "relaxed_in": "r²SCAN", "before_relaxation": {"source": "a calculated one from the Alexandria database", "space_group": "R-3", "cell": {"a": 9.759, "c": 9.334}, "sites": [["Y", "18f", 0.0511, 0.2607, 0.6508], ["As", "3a", 0, 0, 0], ["O", "18f", 0.0372, 0.2259, 0.4032], ["O", "18f", 0.0437, 0.1834, 0.8921]]}}, "notes_on_the_results": {"notes": ["Through its 7 O, Y shares edges with 8 Y and 1 As, and corners with 2 Y and 1 As. Through its 6 O, As shares edges with 6 Y, and corners with 6 Y.", "Its Fermi level lies about 0.1 eV below a gap of about 4.1 eV, with 1 hole between them for every 19 atoms. The crystal's carriers and moments are those of holes in its anions' p bands. A functional without exact exchange spreads such holes too far, and so can a hybrid on the same symmetric structure. A real crystal would probably trap them, on single anions or in bonds between two, and not be a magnetic metal."]}, "run_times": {"relaxation_and_ground_state": ["The learned potential PET-MAD, first guess at the structure, which DFT may not use (19 atoms): 13 s on 4 vCPUs (AMD EPYC).", "r²SCAN single point, 2 runs (19 atoms): 13 s (54 k-points, spin-polarised) and 15 s (128 k-points, light settings) on 4 vCPUs (AMD EPYC).", "r²SCAN single point, 7 runs: from 9 s to 36 s (both of those: 19 atoms, 128 k-points, spin-polarised, light settings) on 16 vCPUs (AMD EPYC), summing to 2.1 min.", "r²SCAN relaxation, 2 runs (19 atoms, 160 k-points): 13 s (4 steps) and 24 s (spin-polarised, 6 steps) on 16 vCPUs (AMD EPYC).", "r²SCAN single point (38 atoms, 4×4×4 k-mesh, spin-polarised, light settings): 22 s on 16 vCPUs (AMD EPYC).", "r²SCAN single point with band energies, 2 runs (19 atoms, 325 k-points, spin-polarised): 26 s (bands at 30 k-points) and 31 s (bands at 178 k-points) on 16 vCPUs (AMD EPYC).", "Together these used 68 vCPU-minutes."]}}